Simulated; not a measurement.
{"material": "amorphous Y₀.₈Al₀.₂O₁.₅ on SiGe", "family": "amorphous insulators on silicon, germanium and other cubic channels", "design": {"channel": "SiGe", "host": "Y", "guest": "Al", "share": 0.2, "nitrogen": 0}, "what": "one periodic stack of amorphous Y₀.₈Al₀.₂O₁.₅ and SiGe(001), with two interfaces", "formula": "Al10Y40Ge44O91Si44", "method": "A stack is periodic, with two abrupt interfaces on SiGe(001), and has no native oxide, interlayer, hydrogen or fixed charge. The insulator has just enough extra anions to take the electrons of the faces' cut bonds. The channel is an unstrained, ordered cell of eight atoms, and not a random alloy. The insulator was melted and quenched between the faces by the learned potential PET-MAD, with every mass set to 25 u, under restraints that keep the channel whole, its back bonds free of anions, the anions apart and the film unpolarised. Then r²SCAN relaxed it for up to about eight steps at one k-point, with the channel's inner planes held, and lined up the two sides by the potentials at their atoms. The insulator's edges are medians over 6 cells of the glass alone, which PET-MAD quenched and r²SCAN relaxed. They are from PBE0 with 1/ε∞ of exact exchange, in one snapshot of PET-MAD's zero-point and 300 K vibrations. The channel's edges are HSE06's at r²SCAN's lattice, with the valence edge raised as spin–orbit coupling raises r²SCAN's. The code is our DFT code, but for the channel's lattice and spin–orbit shift and the glass's ε∞, which are VASP's.", "check_against_measurements": {"summary": "This method failed its check, against internal photoemission from one group on 12 channels and photoemission from seven groups on silicon. Between channels, a change in the insulator's conduction edge over the channel's valence edge was 0.68 eV off (root mean square), where 0.5 was allowed and predicting no change gives 0.70. A change of insulator was 0.69 eV off for electrons, against 0.64, and 0.87 for holes, against 0.92. Without silica, both were about twice as far off as predicting no change. Against internal photoemission, the conduction edges of insulators other than silica lay 0.5 eV too low on silicon, on average, and 0.5 eV too high on germanium. Barriers for holes were 0.7 eV too high on average, and Al₂O₃'s and HfO₂'s on silicon 0.9 to 2.3 eV too high. Nine of the alloy channels weren't compared, SiGe among them. The channel's gap, which the barrier for electrons subtracts, is unchecked, as are the density, the permittivity and the bonds.", "properties": {}}, "caveats": ["The potential feels no long-range field, and it sets where the ions near the interface end up, and so the interface's dipole. Melting eight pairs again in r²SCAN moved their mean barriers by up to 0.7 eV, and the standard errors leave that out.", "A stack has a gap if r²SCAN gives it over 0.3 eV at its one k-point. The others are averaged in, and the mean is unsound if they are the majority.", "By our own rule, a cell is partly crystallised if its cations' strongest Bragg peak is over half a perfect crystal's. Glassy ones have 0.15 to 0.4 of it, and some lie between.", "The hybrid's gaps of these glasses can miss those of real films by about 2 eV either way. Silica's is 9.9 eV against a measured 8.9 (Afanas'ev and Stesmans, 2000)."], "this_stack": {"electron_barrier_ev": 1.998, "hole_barrier_ev": 3.217, "r2scan_gap_at_one_k_point_ev": 0.053}, "mean_of_all_stacks": {"electron_barrier_ev": 2.325, "hole_barrier_ev": 2.889, "percent_with_a_gap": 80.0}, "partly_crystallised": false, "strongest_bragg_peak_of_the_cations": 0.242, "mean_atom_of_the_channel_faces": {"bonds_to_insulator_anions": 2.062, "bonds_to_insulator_cations": 0.0, "bonds_along_the_face": 0.0, "share_with_under_four_bonds": 0.062}, "largest_force_left_ev_angstrom": 0.107, "quench_ps": 13.8, "structure_from_learned_potential": {"lattice_angstrom": [[11.106, 0.0, 0.0], [0.0, 11.106, 0.0], [0.0, 0.0, 32.406]], "sites_fractional": [["Si", 0.0305, 0.0298, 0.4281], ["Ge", 0.2587, 0.2412, 0.4224], ["Si", 0.9735, 0.4578, 0.4236], ["Ge", 0.2864, 0.7683, 0.4302], ["Si", 0.4875, 0.9813, 0.4285], ["Ge", 0.7428, 0.2525, 0.4289], ["Si", 0.5338, 0.5522, 0.4529], ["Ge", 0.7615, 0.7252, 0.428], ["Si", 0.1266, 0.3724, 0.3836], ["Ge", 0.3932, 0.1167, 0.3817], ["Si", 0.1278, 0.8744, 0.3891], ["Ge", 0.4037, 0.6162, 0.3918], ["Si", 0.6065, 0.3857, 0.3891], ["Ge", 0.8772, 0.1205, 0.3866], ["Si", 0.6249, 0.8644, 0.389], ["Ge", 0.8884, 0.6128, 0.3816], ["Si", 0.0013, 0.2473, 0.3424], ["Ge", 0.2463, 0.9997, 0.3429], ["Si", 0.0082, 0.752, 0.3436], ["Ge", 0.2545, 0.5067, 0.3454], ["Si", 0.5093, 0.2543, 0.3425], ["Ge", 0.7455, 0.9954, 0.3448], ["Si", 0.5057, 0.7469, 0.3438], ["Ge", 0.7416, 0.4941, 0.343], ["Si", 0.1223, 0.125, 0.2999], ["Ge", 0.3778, 0.375, 0.2999], ["Si", 0.1223, 0.625, 0.2999], ["Ge", 0.3778, 0.875, 0.2999], ["Si", 0.6223, 0.125, 0.2999], ["Ge", 0.8778, 0.375, 0.2999], ["Si", 0.6223, 0.625, 0.2999], ["Ge", 0.8778, 0.875, 0.2999], ["Si", 0.0027, 0.0, 0.257], ["Ge", 0.2472, 0.25, 0.257], ["Si", 0.0027, 0.5, 0.257], ["Ge", 0.2472, 0.75, 0.257], ["Si", 0.5027, 0.0, 0.257], ["Ge", 0.7472, 0.25, 0.257], ["Si", 0.5027, 0.5, 0.257], ["Ge", 0.7472, 0.75, 0.257], ["Si", 0.1223, 0.375, 0.2142], ["Ge", 0.3778, 0.125, 0.2142], ["Si", 0.1223, 0.875, 0.2142], ["Ge", 0.3778, 0.625, 0.2142], ["Si", 0.6223, 0.375, 0.2142], ["Ge", 0.8778, 0.125, 0.2142], ["Si", 0.6223, 0.875, 0.2142], ["Ge", 0.8778, 0.625, 0.2142], ["Si", 0.0027, 0.25, 0.1714], ["Ge", 0.2472, 0.0, 0.1714], ["Si", 0.0027, 0.75, 0.1714], ["Ge", 0.2472, 0.5, 0.1714], ["Si", 0.5027, 0.25, 0.1714], ["Ge", 0.7472, 0.0, 0.1714], ["Si", 0.5027, 0.75, 0.1714], ["Ge", 0.7472, 0.5, 0.1714], ["Si", 0.1223, 0.125, 0.1285], ["Ge", 0.3778, 0.375, 0.1285], ["Si", 0.1223, 0.625, 0.1285], ["Ge", 0.3778, 0.875, 0.1285], ["Si", 0.6223, 0.125, 0.1285], ["Ge", 0.8778, 0.375, 0.1285], ["Si", 0.6223, 0.625, 0.1285], ["Ge", 0.8778, 0.875, 0.1285], ["Si", 0.0061, 0.0009, 0.0856], ["Ge", 0.2439, 0.2485, 0.0847], ["Si", 0.0006, 0.5061, 0.0851], ["Ge", 0.25, 0.7448, 0.0848], ["Si", 0.5042, 0.0005, 0.0829], ["Ge", 0.7507, 0.242, 0.0863], ["Si", 0.5004, 0.5032, 0.0875], ["Ge", 0.7425, 0.7512, 0.0816], ["Si", 0.1223, 0.3837, 0.043], ["Ge", 0.3709, 0.1209, 0.0412], ["Si", 0.1256, 0.8766, 0.0431], ["Ge", 0.4045, 0.6453, 0.0424], ["Si", 0.6128, 0.3645, 0.0492], ["Ge", 0.8895, 0.1297, 0.0419], ["Si", 0.6157, 0.8762, 0.0342], ["Ge", 0.8803, 0.6286, 0.0389], ["Si", 0.9767, 0.2879, 0.9997], ["Ge", 0.2471, 0.9939, 0.9931], ["Si", 0.992, 0.7743, 0.9964], ["Ge", 0.2825, 0.4936, 0.0055], ["Si", 0.4787, 0.2688, 0.0025], ["Ge", 0.7855, 0.9858, 0.9967], ["Si", 0.4922, 0.8203, 0.9736], ["Ge", 0.7434, 0.4784, 0.0067], ["O", 0.355, 0.3489, 0.6434], ["Al", 0.0122, 0.2091, 0.5828], ["O", 0.3502, 0.8589, 0.9846], ["O", 0.2369, 0.5308, 0.9541], ["Y", 0.1281, 0.1588, 0.5074], ["O", 0.8808, 0.8608, 0.9823], ["Y", 0.1059, 0.1727, 0.7506], ["O", 0.3308, 0.8163, 0.5564], ["O", 0.7428, 0.4389, 0.7061], ["Y", 0.1347, 0.6809, 0.6759], ["O", 0.8642, 0.3755, 0.983], ["Y", 0.6703, 0.5042, 0.5947], ["O", 0.337, 0.4309, 0.5423], ["O", 0.1054, 0.5866, 0.5501], ["O", 0.7342, 0.2294, 0.4841], ["O", 0.6817, 0.5908, 0.453], ["Al", 0.4075, 0.3345, 0.5069], ["O", 0.3852, 0.1041, 0.6788], ["O", 0.9368, 0.5138, 0.8107], ["Y", 0.8555, 0.4032, 0.5102], ["O", 0.6627, 0.4977, 0.9603], ["Y", 0.7082, 0.8536, 0.7852], ["Y", 0.9395, 0.1663, 0.902], ["O", 0.8194, 0.5753, 0.5444], ["O", 0.5, 0.4259, 0.4752], ["Y", 0.9344, 0.9607, 0.703], ["Y", 0.6775, 0.7084, 0.5207], ["Y", 0.9457, 0.6723, 0.5917], ["O", 0.7226, 0.044, 0.8066], ["Y", 0.4462, 0.0458, 0.8003], ["O", 0.3277, 0.6029, 0.6139], ["O", 0.5556, 0.9048, 0.9386], ["Y", 0.7388, 0.596, 0.8296], ["Y", 0.9245, 0.4206, 0.6672], ["O", 0.8659, 0.2372, 0.8092], ["Y", 0.8678, 0.3887, 0.7617], ["O", 0.2682, 0.062, 0.5391], ["Y", 0.4466, 0.9701, 0.5218], ["O", 0.8344, 0.7773, 0.4747], ["O", 0.2564, 0.1019, 0.805], ["O", 0.5136, 0.3148, 0.7094], ["Y", 0.1795, 0.3573, 0.9174], ["O", 0.867, 0.3626, 0.4378], ["O", 0.0858, 0.7864, 0.6226], ["O", 0.7774, 0.658, 0.758], ["O", 0.5731, 0.8316, 0.6514], ["Y", 0.3947, 0.8132, 0.6213], ["O", 0.4707, 0.6913, 0.9519], ["O", 0.6989, 0.3632, 0.5493], ["Y", 0.3467, 0.1507, 0.5971], ["Y", 0.0506, 0.6773, 0.4952], ["Al", 0.6211, 0.383, 0.6774], ["O", 0.7487, 0.8822, 0.7162], ["O", 0.5493, 0.5155, 0.6566], ["O", 0.1872, 0.6667, 0.7669], ["O", 0.4828, 0.2491, 0.8032], ["O", 0.0027, 0.7879, 0.7108], ["Y", 0.1494, 0.9095, 0.5732], ["Al", 0.3875, 0.5087, 0.6536], ["O", 0.5279, 0.6303, 0.7392], ["Y", 0.4788, 0.5018, 0.9163], ["O", 0.3897, 0.3776, 0.985], ["Y", 0.594, 0.9811, 0.6931], ["O", 0.5365, 0.0567, 0.4665], ["O", 0.9926, 0.0151, 0.4761], ["O", 0.4935, 0.661, 0.4845], ["O", 0.3742, 0.6472, 0.8821], ["Al", 0.2603, 0.9933, 0.6775], ["O", 0.5454, 0.2068, 0.9646], ["O", 0.6722, 0.3135, 0.6332], ["O", 0.9692, 0.2804, 0.7163], ["O", 0.2994, 0.5553, 0.6963], ["O", 0.0431, 0.238, 0.959], ["O", 0.3814, 0.8937, 0.4502], ["Y", 0.2972, 0.3016, 0.8306], ["O", 0.1193, 0.759, 0.8676], ["O", 0.3073, 0.8398, 0.688], ["O", 0.8414, 0.6124, 0.8889], ["O", 0.7248, 0.1221, 0.5679], ["O", 0.9607, 0.02, 0.8556], ["O", 0.3392, 0.4754, 0.7946], ["O", 0.1389, 0.1314, 0.4367], ["Y", 0.1896, 0.4504, 0.589], ["O", 0.165, 0.2465, 0.5918], ["Y", 0.6133, 0.0886, 0.9191], ["O", 0.6161, 0.7496, 0.8328], ["O", 0.2988, 0.9013, 0.8991], ["Y", 0.3664, 0.6311, 0.5362], ["O", 0.3627, 0.3562, 0.8919], ["O", 0.2864, 0.27, 0.4767], ["O", 0.5201, 0.0316, 0.8612], ["O", 0.2587, 0.9856, 0.6235], ["O", 0.0084, 0.5275, 0.7221], ["O", 0.8064, 0.5809, 0.6381], ["O", 0.0122, 0.8186, 0.5368], ["Al", 0.3719, 0.2611, 0.6903], ["Y", 0.4741, 0.8297, 0.8725], ["Y", 0.5109, 0.44, 0.7649], ["O", 0.8731, 0.7801, 0.82], ["O", 0.6871, 0.4186, 0.7928], ["Y", 0.867, 0.9421, 0.5247], ["O", 0.0605, 0.526, 0.6347], ["O", 0.5156, 0.9231, 0.7514], ["O", 0.0045, 0.5042, 0.4695], ["O", 0.3581, 0.8347, 0.8128], ["Y", 0.974, 0.6857, 0.7681], ["O", 0.1637, 0.4701, 0.8601], ["O", 0.9581, 0.0309, 0.7648], ["Al", 0.879, 0.0759, 0.8093], ["O", 0.5529, 0.642, 0.5676], ["O", 0.6363, 0.8991, 0.5282], ["O", 0.261, 0.2866, 0.7269], ["O", 0.8074, 0.8175, 0.5769], ["Y", 0.381, 0.7585, 0.7487], ["O", 0.0103, 0.0611, 0.5617], ["O", 0.7451, 0.2294, 0.8924], ["Y", 0.6704, 0.254, 0.8307], ["Y", 0.6905, 0.6548, 0.6987], ["Y", 0.1806, 0.9955, 0.8578], ["Y", 0.791, 0.4356, 0.9126], ["Y", 0.666, 0.9352, 0.5971], ["O", 0.9973, 0.2918, 0.5352], ["O", 0.1272, 0.039, 0.6999], ["O", 0.1044, 0.3358, 0.7956], ["Y", 0.1908, 0.4666, 0.7456], ["O", 0.1546, 0.1815, 0.8826], ["O", 0.479, 0.9956, 0.5901], ["O", 0.7929, 0.0513, 0.9464], ["O", 0.9076, 0.2516, 0.6201], ["O", 0.7346, 0.0619, 0.6496], ["Y", 0.2449, 0.64, 0.833], ["O", 0.6329, 0.4614, 0.8736], ["O", 0.4879, 0.2172, 0.5343], ["O", 0.235, 0.7051, 0.4773], ["Al", 0.7599, 0.1901, 0.6177], ["Y", 0.9357, 0.7787, 0.8836], ["Al", 0.0298, 0.4122, 0.8383], ["O", 0.0556, 0.7394, 0.9533], ["Y", 0.2484, 0.7361, 0.9309], ["Al", 0.6491, 0.2225, 0.5318], ["O", 0.9685, 0.3583, 0.8858]]}, "structure_after_r2scan": {"lattice_angstrom": [[11.106, 0.0, 0.0], [0.0, 11.106, 0.0], [0.0, 0.0, 32.406]], "sites_fractional": [["Si", 0.0291, 0.0324, 0.4282], ["Ge", 0.2537, 0.2446, 0.4224], ["Si", 0.968, 0.4642, 0.4232], ["Ge", 0.2795, 0.7726, 0.4296], ["Si", 0.481, 0.9851, 0.4278], ["Ge", 0.7401, 0.2579, 0.4284], ["Si", 0.5215, 0.576, 0.4548], ["Ge", 0.7554, 0.7301, 0.4281], ["Si", 0.1232, 0.3755, 0.3844], ["Ge", 0.3881, 0.1212, 0.3815], ["Si", 0.1229, 0.8752, 0.3887], ["Ge", 0.4008, 0.6238, 0.3922], ["Si", 0.602, 0.3817, 0.3874], ["Ge", 0.8746, 0.1232, 0.3872], ["Si", 0.6218, 0.8683, 0.3892], ["Ge", 0.8817, 0.6174, 0.3816], ["Si", 0.0006, 0.2482, 0.3426], ["Ge", 0.2447, 0.9993, 0.3427], ["Si", 0.0054, 0.7516, 0.343], ["Ge", 0.2548, 0.5066, 0.3457], ["Si", 0.5071, 0.2524, 0.3412], ["Ge", 0.7453, 0.9965, 0.3445], ["Si", 0.5059, 0.7487, 0.3435], ["Ge", 0.7389, 0.4925, 0.3429], ["Si", 0.1223, 0.125, 0.2999], ["Ge", 0.3778, 0.375, 0.2999], ["Si", 0.1223, 0.625, 0.2999], ["Ge", 0.3778, 0.875, 0.2999], ["Si", 0.6223, 0.125, 0.2999], ["Ge", 0.8778, 0.375, 0.2999], ["Si", 0.6223, 0.625, 0.2999], ["Ge", 0.8778, 0.875, 0.2999], ["Si", 0.0027, 0.0, 0.257], ["Ge", 0.2472, 0.25, 0.257], ["Si", 0.0027, 0.5, 0.257], ["Ge", 0.2472, 0.75, 0.257], ["Si", 0.5027, 0.0, 0.257], ["Ge", 0.7472, 0.25, 0.257], ["Si", 0.5027, 0.5, 0.257], ["Ge", 0.7472, 0.75, 0.257], ["Si", 0.1223, 0.375, 0.2142], ["Ge", 0.3778, 0.125, 0.2142], ["Si", 0.1223, 0.875, 0.2142], ["Ge", 0.3778, 0.625, 0.2142], ["Si", 0.6223, 0.375, 0.2142], ["Ge", 0.8778, 0.125, 0.2142], ["Si", 0.6223, 0.875, 0.2142], ["Ge", 0.8778, 0.625, 0.2142], ["Si", 0.0027, 0.25, 0.1714], ["Ge", 0.2472, 0.0, 0.1714], ["Si", 0.0027, 0.75, 0.1714], ["Ge", 0.2472, 0.5, 0.1714], ["Si", 0.5027, 0.25, 0.1714], ["Ge", 0.7472, 0.0, 0.1714], ["Si", 0.5027, 0.75, 0.1714], ["Ge", 0.7472, 0.5, 0.1714], ["Si", 0.1223, 0.125, 0.1285], ["Ge", 0.3778, 0.375, 0.1285], ["Si", 0.1223, 0.625, 0.1285], ["Ge", 0.3778, 0.875, 0.1285], ["Si", 0.6223, 0.125, 0.1285], ["Ge", 0.8778, 0.375, 0.1285], ["Si", 0.6223, 0.625, 0.1285], ["Ge", 0.8778, 0.875, 0.1285], ["Si", 0.0021, 0.0047, 0.0861], ["Ge", 0.2408, 0.2519, 0.0851], ["Si", 0.9994, 0.5075, 0.085], ["Ge", 0.2494, 0.7467, 0.0852], ["Si", 0.5038, 0.0012, 0.0831], ["Ge", 0.7489, 0.2442, 0.0869], ["Si", 0.4989, 0.5052, 0.0878], ["Ge", 0.7415, 0.7532, 0.0816], ["Si", 0.1203, 0.3861, 0.0423], ["Ge", 0.3754, 0.1311, 0.0424], ["Si", 0.1164, 0.8737, 0.045], ["Ge", 0.4019, 0.6478, 0.0422], ["Si", 0.6134, 0.3687, 0.0498], ["Ge", 0.8869, 0.134, 0.0417], ["Si", 0.6156, 0.8803, 0.0339], ["Ge", 0.8783, 0.6297, 0.0387], ["Si", 0.975, 0.2896, 0.9998], ["Ge", 0.252, 0.9902, 0.0018], ["Si", 0.9852, 0.7773, 0.9969], ["Ge", 0.2794, 0.4986, 0.0057], ["Si", 0.4807, 0.2786, 0.0026], ["Ge", 0.7823, 0.992, 0.9967], ["Si", 0.4901, 0.8266, 0.9747], ["Ge", 0.7434, 0.4795, 0.0072], ["O", 0.3459, 0.3607, 0.644], ["Al", 0.0046, 0.215, 0.5816], ["O", 0.3455, 0.8611, 0.9863], ["O", 0.237, 0.538, 0.954], ["Y", 0.1244, 0.1639, 0.5079], ["O", 0.876, 0.8655, 0.9828], ["Y", 0.1016, 0.1801, 0.7511], ["O", 0.3233, 0.8194, 0.557], ["O", 0.7374, 0.4459, 0.7077], ["Y", 0.1289, 0.6864, 0.6767], ["O", 0.8622, 0.3767, 0.983], ["Y", 0.6668, 0.5105, 0.5955], ["O", 0.3292, 0.4372, 0.5436], ["O", 0.1013, 0.5908, 0.5517], ["O", 0.7258, 0.2383, 0.4834], ["O", 0.6709, 0.5988, 0.4523], ["Al", 0.3995, 0.346, 0.5069], ["O", 0.3787, 0.1133, 0.6775], ["O", 0.9321, 0.5197, 0.8118], ["Y", 0.8481, 0.41, 0.5098], ["O", 0.6613, 0.5024, 0.9614], ["Y", 0.7043, 0.8561, 0.7855], ["Y", 0.9353, 0.1735, 0.9013], ["O", 0.8158, 0.5798, 0.5454], ["O", 0.4832, 0.4507, 0.4766], ["Y", 0.9352, 0.9639, 0.7039], ["Y", 0.6768, 0.7178, 0.5227], ["Y", 0.9408, 0.6768, 0.5925], ["O", 0.7288, 0.0458, 0.8056], ["Y", 0.4351, 0.0459, 0.7997], ["O", 0.324, 0.6115, 0.6149], ["O", 0.5443, 0.917, 0.9396], ["Y", 0.7326, 0.6018, 0.8311], ["Y", 0.9192, 0.4263, 0.6684], ["O", 0.8721, 0.2359, 0.8102], ["Y", 0.8651, 0.3929, 0.7633], ["O", 0.2635, 0.0634, 0.5384], ["Y", 0.4398, 0.9658, 0.521], ["O", 0.8272, 0.7825, 0.4746], ["O", 0.2487, 0.1092, 0.8044], ["O", 0.5072, 0.3226, 0.7094], ["Y", 0.1742, 0.3635, 0.9182], ["O", 0.8601, 0.3706, 0.4369], ["O", 0.0771, 0.7943, 0.6238], ["O", 0.7732, 0.6635, 0.7598], ["O", 0.5682, 0.8424, 0.6506], ["Y", 0.3899, 0.8197, 0.6218], ["O", 0.4691, 0.7004, 0.9513], ["O", 0.6921, 0.371, 0.549], ["Y", 0.3414, 0.1533, 0.5956], ["Y", 0.0501, 0.6796, 0.4968], ["Al", 0.6164, 0.3909, 0.6783], ["O", 0.7467, 0.8871, 0.7165], ["O", 0.5454, 0.5233, 0.6574], ["O", 0.1839, 0.6729, 0.7683], ["O", 0.4785, 0.2508, 0.8025], ["O", 0.9993, 0.791, 0.7124], ["Y", 0.1427, 0.9139, 0.5737], ["Al", 0.3837, 0.5183, 0.6549], ["O", 0.5248, 0.6348, 0.7409], ["Y", 0.4728, 0.5106, 0.9178], ["O", 0.3888, 0.3847, 0.9856], ["Y", 0.5945, 0.9865, 0.6936], ["O", 0.5279, 0.0581, 0.4667], ["O", 0.9898, 0.0181, 0.4761], ["O", 0.4901, 0.6869, 0.4864], ["O", 0.3697, 0.6572, 0.8825], ["Al", 0.2567, 0.0009, 0.6773], ["O", 0.5451, 0.2186, 0.964], ["O", 0.6695, 0.3221, 0.6342], ["O", 0.9606, 0.2843, 0.7169], ["O", 0.2957, 0.5673, 0.6972], ["O", 0.0395, 0.2394, 0.9585], ["O", 0.3712, 0.8999, 0.4482], ["Y", 0.2919, 0.3057, 0.8317], ["O", 0.1185, 0.7615, 0.8688], ["O", 0.3039, 0.8478, 0.6883], ["O", 0.8388, 0.6172, 0.8893], ["O", 0.7178, 0.132, 0.568], ["O", 0.9618, 0.0215, 0.8569], ["O", 0.3364, 0.4799, 0.7956], ["O", 0.1381, 0.1321, 0.4372], ["Y", 0.187, 0.455, 0.5913], ["O", 0.1591, 0.2512, 0.5884], ["Y", 0.609, 0.0967, 0.9192], ["O", 0.6111, 0.7578, 0.8337], ["O", 0.2928, 0.9111, 0.9], ["Y", 0.3648, 0.6352, 0.5377], ["O", 0.3567, 0.3637, 0.8925], ["O", 0.281, 0.2781, 0.4764], ["O", 0.5225, 0.0392, 0.8594], ["O", 0.2544, 0.9901, 0.6232], ["O", 0.0045, 0.5323, 0.7232], ["O", 0.8027, 0.5864, 0.639], ["O", 0.0061, 0.8221, 0.5373], ["Al", 0.3657, 0.2693, 0.69], ["Y", 0.4696, 0.8378, 0.8736], ["Y", 0.5092, 0.4387, 0.7674], ["O", 0.8696, 0.7867, 0.8212], ["O", 0.6857, 0.4145, 0.7952], ["Y", 0.8632, 0.9474, 0.5245], ["O", 0.0557, 0.5321, 0.6358], ["O", 0.5126, 0.9278, 0.7513], ["O", 0.9978, 0.5115, 0.4691], ["O", 0.354, 0.8487, 0.8133], ["Y", 0.9708, 0.6907, 0.7699], ["O", 0.1591, 0.4753, 0.8606], ["O", 0.9641, 0.0305, 0.7658], ["Al", 0.885, 0.0745, 0.81], ["O", 0.5489, 0.6472, 0.5683], ["O", 0.6331, 0.908, 0.5283], ["O", 0.2552, 0.2944, 0.7267], ["O", 0.7994, 0.8209, 0.576], ["Y", 0.3772, 0.7629, 0.7489], ["O", 0.0036, 0.0651, 0.5619], ["O", 0.739, 0.2352, 0.8907], ["Y", 0.6701, 0.238, 0.828], ["Y", 0.688, 0.6577, 0.7004], ["Y", 0.1757, 0.0018, 0.8574], ["Y", 0.7826, 0.4404, 0.9123], ["Y", 0.6603, 0.9442, 0.5967], ["O", 0.9859, 0.2929, 0.5334], ["O", 0.1236, 0.0466, 0.6996], ["O", 0.1007, 0.3451, 0.7956], ["Y", 0.1883, 0.4736, 0.7466], ["O", 0.1516, 0.191, 0.881], ["O", 0.4727, 0.0007, 0.5884], ["O", 0.7884, 0.0564, 0.946], ["O", 0.9032, 0.26, 0.6194], ["O", 0.7295, 0.0699, 0.6491], ["Y", 0.2423, 0.6412, 0.8338], ["O", 0.6244, 0.4823, 0.8756], ["O", 0.4815, 0.2297, 0.5335], ["O", 0.2326, 0.7075, 0.477], ["Al", 0.7554, 0.1985, 0.6177], ["Y", 0.9344, 0.7814, 0.8846], ["Al", 0.0252, 0.4177, 0.8391], ["O", 0.0509, 0.7456, 0.9538], ["Y", 0.2424, 0.7426, 0.9306], ["Al", 0.6419, 0.2307, 0.5316], ["O", 0.9636, 0.3655, 0.8866]]}, "definitions": "The barrier for holes is the channel's valence edge less the insulator's, and that for electrons is the insulator's conduction edge less the channel's. By our own rule, the glass's valence edge passes over one filled level for every 20 anions, which in oxides usually puts it 0.2 to 0.7 eV under the highest, and with nitrogen can put it further. Its conduction edge passes over up to as many empty levels that are spread over fewer than ten atoms.", "run_times": ["r²SCAN and HSE06 on the channel's crystal in our DFT code (8 atoms): 40 s on 16 vCPUs (AMD EPYC).", "melt, quench and vibrations of the glass with PET-MAD, 6 runs (100 atoms): 1,628 to 1,835 s each on 4 vCPUs (AMD EPYC, Intel Xeon).", "r²SCAN relaxation of the glass in our DFT code, 6 runs (100 atoms): 88 to 340 s each on 16 vCPUs (AMD EPYC, Intel Xeon).", "levels of the glass in our DFT code, once with HSE06 and twice with dielectric-dependent PBE0, 6 runs (100 atoms): 212 to 380 s each on 16 vCPUs (AMD EPYC, Intel Xeon).", "melt and quench of the insulator on the channel with PET-MAD, 10 runs (229 atoms): 735 to 2,636 s each on 16 vCPUs (AMD EPYC, Intel Xeon).", "r²SCAN relaxation of the stack in our DFT code, 10 runs (229 atoms): 164 to 574 s each on 16 vCPUs (AMD EPYC, Intel Xeon)."]}